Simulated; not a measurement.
{"formula": "Fe3Ir8", "space_group": "C2/m", "property": "Mössbauer parameters", "of": {"nucleus": "193Ir"}, "method": {"name": "r²SCAN", "program": "dft", "known_error": "These runs use the DFT code's usual PAW data, as the ground state did."}, "notes": ["The hyperfine field rests on the calculated magnetic order, leaves out its orbital and dipolar parts, which can be as large, and isn't given as a value. It has hardly been tested at this nucleus, and may be several times off.", "Spin–orbit coupling is left out, which can move the gradients at and beside Ir. In our tests it moved some heavy elements' by next to nothing, and Bi's in Bi₂Se₃ by over half.", "The gradients are those of the magnetic state, whose order, uneven filling of the orbitals or slight distortion can give a site a gradient or an asymmetry that the structure's symmetry forbids.", "The remaining notes are on the crystal's structure and ground state.", "r²SCAN puts the magnetic metals Cr, Fe and Co too low in energy beside many of their compounds, so one that has been made can seem unstable, most of all where that element is among its competing phases.", "r²SCAN can give a metal moments that are too large, or that the real one lacks, and can choose the wrong order."], "caution": "Some of these results are doubtful; see the notes after them.", "structure": {"cell": {"a": 8.487, "b": 3.79, "c": 9.718, "beta": 105.17}, "sites": [["Fe", "2a", 0, 0, 0], ["Fe", "4i", 0.0889, 0, 0.637], ["Ir", "4i", 0.1824, 0, 0.2736], ["Ir", "4i", 0.2735, 0, 0.909], ["Ir", "4i", 0.3629, 0, 0.5448], ["Ir", "4i", 0.4544, 0, 0.1819]], "relaxed_in": "r²SCAN", "starting_structure": "a calculated one from the Alexandria database"}, "values": {"sites": {"Ir1": {"isomer_shift_mm_per_s": 0.38, "quadrupole_splitting_mm_per_s": 0.76, "Vzz_1e21_V_per_m2": 4.6, "asymmetry": 0.67, "Vzz_axis": "at 52° to its shortest bond (to Fe)", "contact_hyperfine_field_T": null}, "Ir2": {"isomer_shift_mm_per_s": 0.35, "quadrupole_splitting_mm_per_s": 1.02, "Vzz_1e21_V_per_m2": 6.57, "asymmetry": 0.2, "Vzz_axis": "at 44° to its shortest bond (to Ir)", "contact_hyperfine_field_T": null}, "Ir3": {"isomer_shift_mm_per_s": 0.39, "quadrupole_splitting_mm_per_s": -0.17, "Vzz_1e21_V_per_m2": -1.05, "asymmetry": 0.52, "Vzz_axis": "at 45° to its shortest bond (to Fe)", "contact_hyperfine_field_T": null}, "Ir4": {"isomer_shift_mm_per_s": 0.39, "quadrupole_splitting_mm_per_s": -0.68, "Vzz_1e21_V_per_m2": -4.39, "asymmetry": 0.15, "Vzz_axis": "at 62° to its shortest bond (to Ir)", "contact_hyperfine_field_T": null}}, "mean_isomer_shift_mm_per_s": 0.38}, "ground_state": {"method": "r²SCAN", "program": "dft", "energy_above_hull_meV_per_atom": 27, "magnetic_order": "ferrimagnetic"}, "notes_on_the_results": {"notes": ["The parameters are for atoms at rest. Velocities are for the γ ray of 73 keV. The splitting has the sign of eQVzz, for the ground level's tabulated quadrupole moment Q of +751 mb (Stone, IAEA, INDC(NDS)-0833, 2021). A site's number counts its element's sites in the structure's order.", "At Ir1 the calculation gives a contact hyperfine field of −22.6 T, counted as positive along the crystal's net spin moment.", "At Ir2 the calculation gives a contact hyperfine field of +19.1 T, counted as positive along the crystal's net spin moment.", "At Ir3, a coarser mesh of k-points changes the quadrupole splitting by 0.01 mm/s.", "At Ir3 the calculation gives a contact hyperfine field of −54.9 T, counted as positive along the crystal's net spin moment.", "At Ir4 the calculation gives a contact hyperfine field of −8.4 T, counted as positive along the crystal's net spin moment.", "By Löwdin's projections in the DFT code, Ir1's d orbitals hold 7.95 electrons, and dxy + dx²−y² − (dxz + dyz)/2 − dz² is −0.04, with z along the axis of Vzz; Ir2's d orbitals hold 7.95 electrons, and dxy + dx²−y² − (dxz + dyz)/2 − dz² is −0.03, with z along the axis of Vzz; Ir4's d orbitals hold 7.92 electrons, and dxy + dx²−y² − (dxz + dyz)/2 − dz² is +0.07, with z along the axis of Vzz. These counts move charge from anions to cations, so they compare only between sites with like neighbours, and to about 0.03 electron. A positive imbalance makes Vzz more positive, but uneven p orbitals, which aren't counted, often outweigh it.", "The isomer shift is against Ir metal, from the density at the nucleus by a straight line that is fitted to the measured shifts of 7 sites. So few sites make the known error itself unsure, and five of them are complex ions, which we calculated in salts of our own choice."]}, "run_times": {"this_property": ["r²SCAN single point with electric field gradients (11 atoms, 1,440 k-points, spin-polarised): 3.5 min on 16 vCPUs (Intel Xeon).", "r²SCAN single point with electric field gradients on a coarser k-mesh as a check (11 atoms, 588 k-points, spin-polarised): 98 s on 16 vCPUs (Intel Xeon).", "r²SCAN single point (11 atoms, 588 k-points, spin-polarised): 69 s on 16 vCPUs (AMD EPYC).", "Together these used 1.7 vCPU-hours."]}}